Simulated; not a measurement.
{"formula": "UTeO5", "space_group": "Pbcm", "property": "lattice thermal conductivity", "of": {"temperature_K": 300}, "method": {"name": "the phonons' Boltzmann equation by relaxation times, with three-phonon and isotope scattering, and wave-like tunnelling between branches, on forces from r²SCAN+rVV10", "program": "The DFT code and phono3py 4.13, with our own scripts for the force constants", "known_error": "In our tests near 300 K, some in PBEsol, crystals that were too anharmonic for this method or had imaginary modes came out at 0.3 to 4 times the measured value."}, "notes": ["An element's sites are numbered in the order in which the structure lists them.", "The vibrations are calculated without spin–orbit coupling, which can shift them with such heavy atoms.", "The remaining notes are on the crystal's structure and ground state.", "Where empty 5f levels set the gap, that in r²SCAN+rVV10 can be far narrower than a hybrid functional's, and we haven't tested it against measurement.", "With spin–orbit coupling a gap in r²SCAN+rVV10 is usually too narrow, so it needn't be nearer the real one than the gap without."], "caution": "Some of these results are doubtful; see the notes after them.", "structure": {"cell": {"a": 5.258, "b": 10.119, "c": 7.801}, "sites": [["U", "4d", 0.03, 0.0132, 0.25], ["Te", "4c", 0.3775, 0.25, 0], ["O", "4d", 0.2485, 0.6142, 0.25], ["O", "4d", 0.2663, 0.216, 0.25], ["O", "4d", 0.3136, 0.9124, 0.25], ["O", "8e", 0.1532, 0.1026, 0.5212]], "relaxed_in": "r²SCAN+rVV10", "starting_structure": "a measured one from the Crystallography Open Database"}, "values": {"conductivity_W_per_m_K": null}, "ground_state": {"method": "r²SCAN+rVV10", "program": "dft", "energy_above_hull_meV_per_atom": 0, "magnetic_order": "none"}, "notes_on_the_results": {"notes": ["The conductivity isn't settled, since the fitted force constants give imaginary phonons, among them one of 20i cm⁻¹ at Γ, with 99% of its kinetic energy on O (46% on O4 and 29% on O1), so the crystal may be unstable at 0 K in this method, though the error from the fit or the k-points can be as large in a soft mode.", "With the imaginary modes simply left out, phono3py gives 2.4 W/(m K) at 300 K, as a mean over directions, with principal values from 0.99 to 4.3. That is by relaxation times and tunnelling, and without four-phonon scattering. It may be far off, and counts as no value. In our test in DFT, five real crystals with modes of up to 110i cm⁻¹ came out at 0.3 to 1.9 times their measured conductivities.", "Its harmonic spectrum, by frozen waves, leaves it unsettled whether any mode is imaginary. The lowest came out at 12i cm⁻¹ at Γ."]}, "run_times": {"this_property": ["Drawing of randomly displaced supercells: 2 s on 4 vCPUs (AMD EPYC).", "r²SCAN+rVV10 single point, 54 runs: from 10 s (84 atoms, 3 k-points) to 57 s (140 atoms, 6 k-points) on 16 vCPUs (AMD EPYC), summing to 21 min.", "r²SCAN DFPT permittivity and Born charges with their ground state (28 atoms, 54 k-points, 96-point k-mesh for the field's response in a reduced basis): 5.9 min on 16 vCPUs (AMD EPYC).", "phono3py, harmonic phonons, after a fit of force constants to given forces (28 atoms, 225 q-points): 84 s on 16 vCPUs (AMD EPYC).", "phono3py, phonon Boltzmann transport by relaxation times with three-phonon scattering, after a fit of force constants to given forces (28 atoms, 225 q-points): 3.1 min on 16 vCPUs (AMD EPYC).", "Together these used 8.4 vCPU-hours."]}}